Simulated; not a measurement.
{"formula": "Ti4InGa5", "space_group": "P4/m", "property": "Bader charges", "method": {"name": "r²SCAN, with Bader's analysis of the density", "program": "our DFT code", "known_error": "In our tests on over 100 crystals, our DFT code's and VASP's mean charges of an element differed by 0.01 e in the median, and by about 0.3 e at most, in perchlorates, where our DFT code's match a calculation with all the electrons."}, "notes": ["Sites are numbered by element in the order of the structure's list, and are given only where an element's atoms differ by 0.05 e or more.", "A Bader charge is not an oxidation state: in a salt it's usually smaller, and in an alloy it also counts how the atoms share the space.", "Our own script averages the atoms' charges, and gives any maximum of the density on a bond between two like atoms of a non-metal or metalloid to those atoms.", "Electrons between the atoms, as in an electride, count as an atom's unless the density has a maximum there."], "structure": {"cell": {"a": 6.344, "c": 4.023}, "sites": [["Ti", "4j", 0.132, 0.3117, 0], ["In", "1b", 0, 0, 0.5], ["Ga", "1c", 0.5, 0.5, 0], ["Ga", "4k", 0.1853, 0.5985, 0.5]], "relaxed_in": "r²SCAN", "starting_structure": "a calculated one from the Open Quantum Materials Database"}, "values": {"mean_charges_e": {"Ti": 1.05, "In": -0.7, "Ga": -0.7}, "charges_of_unlike_sites_e": {"Ga1": -0.5, "Ga2": -0.75}, "mean_basin_volumes_Å3": {"Ti": 12.0, "In": 22.1, "Ga": 18.4}}, "ground_state": {"method": "r²SCAN", "program": "our DFT code", "energy_above_hull_meV_per_atom": 25, "magnetic_order": "none"}, "run_times": {"this_property": ["Our DFT code, r²SCAN single point with Bader charges (10 atoms, 512 k-points): 35 s on 4 vCPUs (AMD EPYC)."]}}